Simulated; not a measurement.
{"formula": "CaAu4Ga2", "space_group": "I4/mmm", "property": "orbital make-up of the electronic states", "method": {"name": "r²SCAN, with Löwdin's projections of the states", "program": "our DFT code", "known_error": "In our tests on 61 crystals, our DFT code and VASP agreed within 0.05 eV on a centre and 1 point on a share nine times in ten, but another choice of orbitals often changes a share by 10 to 60% of itself, and typically moves a centre by 0.1 eV, or by 0.3 for an early metal's d and 0.7 for a metal's p."}, "notes": ["Our DFT code projects the states on free atoms' orbitals, made orthogonal by Löwdin's method, and our own script averages over energy, so counts and shares are approximate.", "A shell's centre is the mean energy of the middle 80% of its filled states, over all its element's atoms, and its marks are the means around their 10% and 90% points. Its count includes its share of the bonds, so a formally empty shell has one too.", "Energies are from the Fermi level, and states are counted down to −12 eV, or −17 for Ga 4s and Ga 4p. A shell may have gaps between its marks, so its centre is a mean and needn't be a level. Weight in a distant band can pull a mark far out, and the centre too.", "Densities of states are of both spins, and are converged to about 5%, except beside narrow peaks and in dips. Those at the Fermi level are averaged over about 0.1 eV, so beside a steep edge they take in its tail.", "The rest of the states lies in shells that aren't named, such as most elements' outer s, or in no orbital, as between the atoms. Most metals' empty p shells aren't projected on, so their neighbours' counts and shares take in part of that weight.", "The empty d shell of Ca is projected on for the shares, and not for the counts.", "The d shell of Ca is wide enough to take in part of the neighbours' states, so its weight at the Fermi level can be too high.", "These states are calculated without spin–orbit coupling, which would split Au 5d."], "structure": {"cell": {"a": 6.971, "c": 5.37}, "sites": [["Ca", "2a", 0, 0, 0], ["Au", "8h", 0.2997, 0.2997, 0], ["Ga", "4d", 0, 0.5, 0.25]], "relaxed_in": "r²SCAN", "starting_structure": "a calculated one from the Alexandria database"}, "values": {"filled_shells": {"Au 5d": {"electrons_per_atom": 9.7, "centre_eV": -4.97, "lower_mark_eV": -6.3, "upper_mark_eV": -3.3}, "Ga 4s": {"electrons_per_atom": 1.3, "centre_eV": -6.92, "lower_mark_eV": -10.1, "upper_mark_eV": -1.4}, "Ga 4p": {"electrons_per_atom": 2.5, "centre_eV": -4.3, "lower_mark_eV": -8.1, "upper_mark_eV": -0.7}}, "states_at_the_fermi_level_per_eV_per_atom": 0.3, "mean_states_per_eV_per_atom_in_ranges_from_the_fermi_level": {"−1.5 to 0 eV": 0.29, "−0.3 to 0 eV": 0.3, "0 to 0.3 eV": 0.3, "0 to 1.5 eV": 0.31}, "shares_at_the_fermi_level_percent": {"Ga 4p": 33, "Au 5d": 15, "Ca 3d": 13, "Ga 4s": 7, "the rest": 32}, "states_at_the_fermi_level_per_eV_per_atom_of_its_element": {"Ca 3d": 0.27, "Au 5d": 0.077, "Ga 4s": 0.073, "Ga 4p": 0.35}}, "ground_state": {"method": "r²SCAN", "program": "our DFT code", "energy_above_hull_meV_per_atom": 68, "magnetic_order": "none"}, "notes_on_the_results": {"notes": ["Within 1.5 eV of the Fermi level the density of states, per eV and atom and averaged over about 0.1 eV, is highest (0.41) at +0.80 eV. Within 1.5 eV of the Fermi level it is lowest (0.22) at +1.20 eV.", "The remaining notes are on the crystal's structure and ground state.", "The crystal's relaxation began in space group Immm with 7 atoms in the primitive cell, and ended within 0.03 Å of the higher symmetry of space group I4/mmm."]}, "run_times": {"this_property": ["Our DFT code, r²SCAN single point with density of states, 2 runs (7 atoms, 8×8×8 k-mesh, 16×16×16 k-mesh for the density of states): 17 to 55 s each on 16 vCPUs.", "Of these, the runs added for the analysis of the shells (methods run: r²SCAN) used 15 vCPU-minutes.", "Of these, the runs added for the analysis of the Fermi level (methods run: r²SCAN) used 4.5 vCPU-minutes.", "A calculation may also rest on runs that weren't added for it."]}}